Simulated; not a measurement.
{"formula": "SrAu5Sn2", "space_group": "Immm", "property": "plasma frequency and Fermi velocity", "method": {"name": "r²SCAN", "program": "Our DFT code and BoltzTraP2 26.3.1", "known_error": "In our tests on 28 metals, its plasma frequencies missed the measured ones by 13% in the median and were mostly too high, most of all in the magnets Fe and FeSn, at 1.7 and 2.6 times the measured."}, "notes": ["BoltzTraP2 interpolated the bands from 485 irreducible k-points. The sums over the Fermi surface are at 300 K, without spin–orbit coupling. The plasma frequency is Drude's, unscreened. All electrons are taken to have one mean free path λ, which isn't calculated. Correlations that make electrons heavier are left out."], "values": {"plasma_frequency_eV": 4.96, "rms_fermi_velocity_1e5_m_per_s": 7.98, "resistivity_times_mean_free_path_1e-16_ohm_m2": 16.5, "lowest_plasma_frequency_eV": 4.92, "highest_plasma_frequency_eV": 5.03, "resistivity_times_mean_free_path_along_best_axis_1e-16_ohm_m2": 15.6, "resistivity_times_mean_free_path_along_worst_axis_1e-16_ohm_m2": 17.1}, "structure": {"cell": {"a": 4.409, "b": 7.331, "c": 11.266}, "sites": [["Sr", "2a", 0, 0, 0], ["Au", "2d", 0.5, 0, 0.5], ["Au", "8l", 0, 0.1937, 0.3741], ["Sn", "4j", 0.5, 0, 0.2547]], "relaxed_in": "r²SCAN", "starting_structure": "a calculated one from the Alexandria database"}, "ground_state": {"method": "r²SCAN", "program": "our DFT code", "energy_above_hull_meV_per_atom": 35, "magnetic_order": "none"}, "repeats": [{"of": "a sum over the Fermi surface", "report": ["Fermi surface at 300 K, on the structure that our DFT code relaxed, by BoltzTraP2 on VASP's bands in r²SCAN without spin–orbit coupling.", "The plasma frequency is 5.04 eV along b, 4.95 along a and 4.92 along c, with a root mean square of 4.97. The root-mean-square velocity is 8.00 × 10⁵ m/s. On its own k-mesh and at 300 K, this sum has 0.34 states per eV and atom at the Fermi level.", "With one mean free path for all electrons, the resistivity times that path is 15.6 × 10⁻¹⁶ Ω m² along a, 16.8 along b and 17.2 along c, with a harmonic mean of 16.5.", "Each run chooses its own uniform k-mesh, which here has 3,072 points, so part of any difference from another run may be the mesh's."], "run_times": {"this_calculation": ["BoltzTraP2, band interpolation and Boltzmann transport, 3 runs (8 atoms, 5 bands): from 10 s (77 irreducible k-points) to 15 s (485 irreducible k-points) on 4 vCPUs (AMD EPYC), summing to 35 s."]}}], "notes_on_the_results": {"notes": ["The plasma frequency is 5.03 eV along b, 4.94 along a and 4.92 along c, with a root mean square of 4.96. On their own k-mesh, these sums have 0.34 states per eV and atom at the Fermi level.", "The resistivity times λ is 15.6 × 10⁻¹⁶ Ω m² along a, 16.8 along b and 17.1 along c, with a harmonic mean of 16.5."]}, "run_times": {"this_property": ["Our DFT code, r²SCAN single point with band energies (8 atoms, 288 k-points, bands at 77 k-points): 23 s on 4 vCPUs (AMD EPYC).", "Our DFT code, r²SCAN single point with band energies, 4 runs (8 atoms, 288 k-points): from 14 s (bands at 200 k-points) to 22 s (bands at 485 k-points) on 16 vCPUs (AMD EPYC), summing to 77 s.", "BoltzTraP2, band interpolation and Boltzmann transport, 3 runs (8 atoms, 5 bands): from 8 s (77 irreducible k-points) to 10 s (485 irreducible k-points) on 4 vCPUs (AMD EPYC), summing to 28 s.", "Together these used 24 vCPU-minutes."]}}